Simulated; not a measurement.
{"series": "X–H + H on an anion → bare X + H₂, in a cell of charge +1 (X is the site's own atom), at the dangling bond that H110 leaves in a stack of SiO₂ on Si(001) (model 3), and in stacks of the same bonding, by the channel's share of Ge", "what_changes": "the channel's share of Ge", "about": "These values are gathered from the members' own records, and the series may have further members that aren't given here. A pair of members is compared in the methods that have both. The methods disagree on it if two put it in opposite orders, each by more than any stated margin, and it's otherwise too close to tell if one is within that margin. Signs are counted likewise. A percentage is null where the mean size is within the margin. Agreement between methods doesn't show that they're right.", "quantities": [{"quantity": "the barrier from the start, in eV", "methods_and_checks": [{"for": ["0%: a dangling bond on Si, backed by three Si, with Si"], "about": "Plane-wave PAW DFT, with waves that fade out about a cutoff of 510 eV and end at 561, the one k-point (¼, ¼, ¼) and 0.01 eV of Gaussian smearing. A learned potential proposed each route, and r²SCAN and HSE06 each relaxed its ends and its elastic band, unless a member's note says otherwise. The other hybrids are single points on HSE06's path, and the other functionals on r²SCAN's. Each member has its own lowest route, so the partner atoms can differ, as well as what the series changes. A route has a start and an end. Each is this route's own local minimum, with the reactants or the products side by side, and their lowest form can lie well under it. A site alone was relaxed once from the clean stack's structure, with no search for lower forms. Against 10 measured activation energies of H₂'s reaction with dangling bonds and of the H's loss, with zero-point terms, HSE06 was 0.35 eV off on average (16% of their size). That missed our marks, but beat predicting no change between like cases. The others' mean misses were: HISS 0.36 eV (17%), r²SCAN 0.39 eV (18%). At the Si and Ge of a channel, its barriers counted from H₂ in the gas were on average 0.33 eV too low (21%), and its energies to free an H atom 0.48 eV too high (18%). Some of the measured barriers count from H₂ dissolved in the oxide, which could move that first error by 0.1 eV (6%) either way. Those are all in Si, SiGe, SiC or SiO₂, and no other material's, passivant's or step's energy was checked. For SiO₂ on Si(001) (model 3), the HSE06 barrier for holes from Si into amorphous SiO₂, as a mean over its interfaces, is 0.69 eV (15%) under the median of 4 laboratories' measurements. For SiO₂ on Si(001) (model 3), the HSE06 barrier for electrons from the valence edge of Si into amorphous SiO₂, as a mean over its interfaces, is 0.55 eV (13%) under the median of 2 laboratories' measurements. On SiO₂ on Si(001) (model 3): The disorder of so small a cell leaves a built-in field of about 0.5 V/nm in the film, in HSE06, which shifts its levels with depth."}, {"for": ["25%: a dangling bond on Si, backed by three Si, with Si₀.₇₅Ge₀.₂₅"], "about": "Plane-wave PAW DFT, with waves that fade out about a cutoff of 510 eV and end at 561, the one k-point (¼, ¼, ¼) and 0.01 eV of Gaussian smearing. A learned potential proposed each route, and r²SCAN and HSE06 each relaxed its ends and its elastic band, unless a member's note says otherwise. The other hybrids are single points on HSE06's path, and the other functionals on r²SCAN's. Each member has its own lowest route, so the partner atoms can differ, as well as what the series changes. A route has a start and an end. Each is this route's own local minimum, with the reactants or the products side by side, and their lowest form can lie well under it. A site alone was relaxed once from the clean stack's structure, with no search for lower forms. Against 10 measured activation energies of H₂'s reaction with dangling bonds and of the H's loss, with zero-point terms, HSE06 was 0.35 eV off on average (16% of their size). That missed our marks, but beat predicting no change between like cases. The others' mean misses were: HISS 0.36 eV (17%), r²SCAN 0.39 eV (18%). At the Si and Ge of a channel, its barriers counted from H₂ in the gas were on average 0.33 eV too low (21%), and its energies to free an H atom 0.48 eV too high (18%). Some of the measured barriers count from H₂ dissolved in the oxide, which could move that first error by 0.1 eV (6%) either way. Those are all in Si, SiGe, SiC or SiO₂, and no other material's, passivant's or step's energy was checked. On SiO₂ on strained Si₀.₇₅Ge₀.₂₅(001): The disorder of so small a cell leaves a built-in field of about 0.5 V/nm in the film, in HSE06, which shifts its levels with depth. The alloy's order has two planes of pure Si and two of half Ge in turn, which a trend with depth will follow. The three planes beside interface 2 have no Ge."}, {"for": ["50%: a dangling bond on Si, backed by two Si and one Ge, with Si₀.₅Ge₀.₅"], "about": "Plane-wave PAW DFT, with waves that fade out about a cutoff of 510 eV and end at 561, the one k-point (¼, ¼, ¼) and 0.01 eV of Gaussian smearing. A learned potential proposed each route, and r²SCAN and HSE06 each relaxed its ends and its elastic band, unless a member's note says otherwise. The other hybrids are single points on HSE06's path, and the other functionals on r²SCAN's. Each member has its own lowest route, so the partner atoms can differ, as well as what the series changes. A route has a start and an end. Each is this route's own local minimum, with the reactants or the products side by side, and their lowest form can lie well under it. A site alone was relaxed once from the clean stack's structure, with no search for lower forms. Against 10 measured activation energies of H₂'s reaction with dangling bonds and of the H's loss, with zero-point terms, HSE06 was 0.35 eV off on average (16% of their size). That missed our marks, but beat predicting no change between like cases. The others' mean misses were: HISS 0.36 eV (17%), r²SCAN 0.39 eV (18%). At the Si and Ge of a channel, its barriers counted from H₂ in the gas were on average 0.33 eV too low (21%), and its energies to free an H atom 0.48 eV too high (18%). Some of the measured barriers count from H₂ dissolved in the oxide, which could move that first error by 0.1 eV (6%) either way. Those are all in Si, SiGe, SiC or SiO₂, and no other material's, passivant's or step's energy was checked. For SiO₂ on strained Si₀.₅Ge₀.₅(001), the HSE06 barrier for electrons from Si₀.₅Ge₀.₅ into amorphous SiO₂, as a mean over its interfaces, is 0.70 eV (23%) under one laboratory's measurement. On SiO₂ on strained Si₀.₅Ge₀.₅(001): The disorder of so small a cell leaves a built-in field of about 0.5 V/nm in the film, in HSE06, which shifts its levels with depth."}], "members": [{"member": "0%: a dangling bond on Si, backed by three Si, with Si", "note": "In HSE06 and r²SCAN the end's H₂ is stretched, so it is bound to the site and not free. In r²SCAN another route's start, with the reactants placed otherwise, lies 0.22 eV under this one's, so the barrier from there is that much higher.", "HSE06": 0.29, "HISS": 0.37, "r²SCAN": 0.18}, {"member": "25%: a dangling bond on Si, backed by three Si, with Si₀.₇₅Ge₀.₂₅", "note": "In HSE06 and r²SCAN the end's H₂ is stretched, so it is bound to the site and not free. In r²SCAN another route's start, with the reactants placed otherwise, lies 0.22 eV under this one's, so the barrier from there is that much higher.", "HSE06": 0.27, "HISS": 0.36, "r²SCAN": 0.17}, {"member": "50%: a dangling bond on Si, backed by two Si and one Ge, with Si₀.₅Ge₀.₅", "note": "In HSE06 the end's H₂ is stretched, so it is bound to the site and not free. In r²SCAN another route's start, with the reactants placed otherwise, lies 0.24 eV under this one's, so the barrier from there is that much higher.", "HSE06": 0.25, "HISS": 0.34, "r²SCAN": 0.16}], "agreement": {"margin": 0.05, "all methods": {"on_each_member's_sign": {"agree": 3, "disagree": 0}, "on_each_pair's_order": {"agree": 0, "disagree": 0, "too_close_to_tell": 3}}, "HISS against HSE06": {"on_each_member's_sign": {"agree": 3, "disagree": 0}, "on_each_pair's_order": {"agree": 0, "disagree": 0, "too_close_to_tell": 3}, "mean_difference": 0.0867, "mean_absolute_difference_as_percent_of_the_mean_size": 32.1, "mean_absolute_difference_in_changes_between_members_as_percent_of_their_mean_size": null}, "r²SCAN against HSE06": {"on_each_member's_sign": {"agree": 3, "disagree": 0}, "on_each_pair's_order": {"agree": 0, "disagree": 0, "too_close_to_tell": 3}, "mean_difference": -0.1, "mean_absolute_difference_as_percent_of_the_mean_size": 37.0, "mean_absolute_difference_in_changes_between_members_as_percent_of_their_mean_size": null}}}, {"quantity": "the reverse barrier, in eV", "methods_and_checks": [{"for": ["0%: a dangling bond on Si, backed by three Si, with Si"], "about": "Plane-wave PAW DFT, with waves that fade out about a cutoff of 510 eV and end at 561, the one k-point (¼, ¼, ¼) and 0.01 eV of Gaussian smearing. A learned potential proposed each route, and r²SCAN and HSE06 each relaxed its ends and its elastic band, unless a member's note says otherwise. The other hybrids are single points on HSE06's path, and the other functionals on r²SCAN's. Each member has its own lowest route, so the partner atoms can differ, as well as what the series changes. A route has a start and an end. Each is this route's own local minimum, with the reactants or the products side by side, and their lowest form can lie well under it. A site alone was relaxed once from the clean stack's structure, with no search for lower forms. Against 10 measured activation energies of H₂'s reaction with dangling bonds and of the H's loss, with zero-point terms, HSE06 was 0.35 eV off on average (16% of their size). That missed our marks, but beat predicting no change between like cases. The others' mean misses were: HISS 0.36 eV (17%), r²SCAN 0.39 eV (18%). At the Si and Ge of a channel, its barriers counted from H₂ in the gas were on average 0.33 eV too low (21%), and its energies to free an H atom 0.48 eV too high (18%). Some of the measured barriers count from H₂ dissolved in the oxide, which could move that first error by 0.1 eV (6%) either way. Those are all in Si, SiGe, SiC or SiO₂, and no other material's, passivant's or step's energy was checked. For SiO₂ on Si(001) (model 3), the HSE06 barrier for holes from Si into amorphous SiO₂, as a mean over its interfaces, is 0.69 eV (15%) under the median of 4 laboratories' measurements. For SiO₂ on Si(001) (model 3), the HSE06 barrier for electrons from the valence edge of Si into amorphous SiO₂, as a mean over its interfaces, is 0.55 eV (13%) under the median of 2 laboratories' measurements. On SiO₂ on Si(001) (model 3): The disorder of so small a cell leaves a built-in field of about 0.5 V/nm in the film, in HSE06, which shifts its levels with depth."}, {"for": ["25%: a dangling bond on Si, backed by three Si, with Si₀.₇₅Ge₀.₂₅"], "about": "Plane-wave PAW DFT, with waves that fade out about a cutoff of 510 eV and end at 561, the one k-point (¼, ¼, ¼) and 0.01 eV of Gaussian smearing. A learned potential proposed each route, and r²SCAN and HSE06 each relaxed its ends and its elastic band, unless a member's note says otherwise. The other hybrids are single points on HSE06's path, and the other functionals on r²SCAN's. Each member has its own lowest route, so the partner atoms can differ, as well as what the series changes. A route has a start and an end. Each is this route's own local minimum, with the reactants or the products side by side, and their lowest form can lie well under it. A site alone was relaxed once from the clean stack's structure, with no search for lower forms. Against 10 measured activation energies of H₂'s reaction with dangling bonds and of the H's loss, with zero-point terms, HSE06 was 0.35 eV off on average (16% of their size). That missed our marks, but beat predicting no change between like cases. The others' mean misses were: HISS 0.36 eV (17%), r²SCAN 0.39 eV (18%). At the Si and Ge of a channel, its barriers counted from H₂ in the gas were on average 0.33 eV too low (21%), and its energies to free an H atom 0.48 eV too high (18%). Some of the measured barriers count from H₂ dissolved in the oxide, which could move that first error by 0.1 eV (6%) either way. Those are all in Si, SiGe, SiC or SiO₂, and no other material's, passivant's or step's energy was checked. On SiO₂ on strained Si₀.₇₅Ge₀.₂₅(001): The disorder of so small a cell leaves a built-in field of about 0.5 V/nm in the film, in HSE06, which shifts its levels with depth. The alloy's order has two planes of pure Si and two of half Ge in turn, which a trend with depth will follow. The three planes beside interface 2 have no Ge."}, {"for": ["50%: a dangling bond on Si, backed by two Si and one Ge, with Si₀.₅Ge₀.₅"], "about": "Plane-wave PAW DFT, with waves that fade out about a cutoff of 510 eV and end at 561, the one k-point (¼, ¼, ¼) and 0.01 eV of Gaussian smearing. A learned potential proposed each route, and r²SCAN and HSE06 each relaxed its ends and its elastic band, unless a member's note says otherwise. The other hybrids are single points on HSE06's path, and the other functionals on r²SCAN's. Each member has its own lowest route, so the partner atoms can differ, as well as what the series changes. A route has a start and an end. Each is this route's own local minimum, with the reactants or the products side by side, and their lowest form can lie well under it. A site alone was relaxed once from the clean stack's structure, with no search for lower forms. Against 10 measured activation energies of H₂'s reaction with dangling bonds and of the H's loss, with zero-point terms, HSE06 was 0.35 eV off on average (16% of their size). That missed our marks, but beat predicting no change between like cases. The others' mean misses were: HISS 0.36 eV (17%), r²SCAN 0.39 eV (18%). At the Si and Ge of a channel, its barriers counted from H₂ in the gas were on average 0.33 eV too low (21%), and its energies to free an H atom 0.48 eV too high (18%). Some of the measured barriers count from H₂ dissolved in the oxide, which could move that first error by 0.1 eV (6%) either way. Those are all in Si, SiGe, SiC or SiO₂, and no other material's, passivant's or step's energy was checked. For SiO₂ on strained Si₀.₅Ge₀.₅(001), the HSE06 barrier for electrons from Si₀.₅Ge₀.₅ into amorphous SiO₂, as a mean over its interfaces, is 0.70 eV (23%) under one laboratory's measurement. On SiO₂ on strained Si₀.₅Ge₀.₅(001): The disorder of so small a cell leaves a built-in field of about 0.5 V/nm in the film, in HSE06, which shifts its levels with depth."}], "members": [{"member": "0%: a dangling bond on Si, backed by three Si, with Si", "note": "In HSE06 and r²SCAN the end's H₂ is stretched, so it is bound to the site and not free. In r²SCAN another route's start, with the reactants placed otherwise, lies 0.22 eV under this one's, so the barrier from there is that much higher.", "HSE06": 0.25, "HISS": 0.31, "r²SCAN": 0.21}, {"member": "25%: a dangling bond on Si, backed by three Si, with Si₀.₇₅Ge₀.₂₅", "note": "In HSE06 and r²SCAN the end's H₂ is stretched, so it is bound to the site and not free. In r²SCAN another route's start, with the reactants placed otherwise, lies 0.22 eV under this one's, so the barrier from there is that much higher.", "HSE06": 0.26, "HISS": 0.32, "r²SCAN": 0.23}, {"member": "50%: a dangling bond on Si, backed by two Si and one Ge, with Si₀.₅Ge₀.₅", "note": "In HSE06 the end's H₂ is stretched, so it is bound to the site and not free. In r²SCAN another route's start, with the reactants placed otherwise, lies 0.24 eV under this one's, so the barrier from there is that much higher.", "HSE06": 0.27, "HISS": 0.33, "r²SCAN": 0.36}], "agreement": {"margin": 0.05, "all methods": {"on_each_member's_sign": {"agree": 3, "disagree": 0}, "on_each_pair's_order": {"agree": 0, "disagree": 0, "too_close_to_tell": 3}}, "HISS against HSE06": {"on_each_member's_sign": {"agree": 3, "disagree": 0}, "on_each_pair's_order": {"agree": 0, "disagree": 0, "too_close_to_tell": 3}, "mean_difference": 0.06, "mean_absolute_difference_as_percent_of_the_mean_size": 23.1, "mean_absolute_difference_in_changes_between_members_as_percent_of_their_mean_size": null}, "r²SCAN against HSE06": {"on_each_member's_sign": {"agree": 3, "disagree": 0}, "on_each_pair's_order": {"agree": 0, "disagree": 0, "too_close_to_tell": 3}, "mean_difference": 0.00667, "mean_absolute_difference_as_percent_of_the_mean_size": 20.5, "mean_absolute_difference_in_changes_between_members_as_percent_of_their_mean_size": null}}}, {"quantity": "the reaction energy, in eV", "methods_and_checks": [{"for": ["0%: a dangling bond on Si, backed by three Si, with Si"], "about": "Plane-wave PAW DFT, with waves that fade out about a cutoff of 510 eV and end at 561, the one k-point (¼, ¼, ¼) and 0.01 eV of Gaussian smearing. A learned potential proposed each route, and r²SCAN and HSE06 each relaxed its ends and its elastic band, unless a member's note says otherwise. The other hybrids are single points on HSE06's path, and the other functionals on r²SCAN's. Each member has its own lowest route, so the partner atoms can differ, as well as what the series changes. A route has a start and an end. Each is this route's own local minimum, with the reactants or the products side by side, and their lowest form can lie well under it. A site alone was relaxed once from the clean stack's structure, with no search for lower forms. Against 10 measured activation energies of H₂'s reaction with dangling bonds and of the H's loss, with zero-point terms, HSE06 was 0.35 eV off on average (16% of their size). That missed our marks, but beat predicting no change between like cases. The others' mean misses were: HISS 0.36 eV (17%), r²SCAN 0.39 eV (18%). At the Si and Ge of a channel, its barriers counted from H₂ in the gas were on average 0.33 eV too low (21%), and its energies to free an H atom 0.48 eV too high (18%). Some of the measured barriers count from H₂ dissolved in the oxide, which could move that first error by 0.1 eV (6%) either way. Those are all in Si, SiGe, SiC or SiO₂, and no other material's, passivant's or step's energy was checked. For SiO₂ on Si(001) (model 3), the HSE06 barrier for holes from Si into amorphous SiO₂, as a mean over its interfaces, is 0.69 eV (15%) under the median of 4 laboratories' measurements. For SiO₂ on Si(001) (model 3), the HSE06 barrier for electrons from the valence edge of Si into amorphous SiO₂, as a mean over its interfaces, is 0.55 eV (13%) under the median of 2 laboratories' measurements. On SiO₂ on Si(001) (model 3): The disorder of so small a cell leaves a built-in field of about 0.5 V/nm in the film, in HSE06, which shifts its levels with depth."}, {"for": ["25%: a dangling bond on Si, backed by three Si, with Si₀.₇₅Ge₀.₂₅"], "about": "Plane-wave PAW DFT, with waves that fade out about a cutoff of 510 eV and end at 561, the one k-point (¼, ¼, ¼) and 0.01 eV of Gaussian smearing. A learned potential proposed each route, and r²SCAN and HSE06 each relaxed its ends and its elastic band, unless a member's note says otherwise. The other hybrids are single points on HSE06's path, and the other functionals on r²SCAN's. Each member has its own lowest route, so the partner atoms can differ, as well as what the series changes. A route has a start and an end. Each is this route's own local minimum, with the reactants or the products side by side, and their lowest form can lie well under it. A site alone was relaxed once from the clean stack's structure, with no search for lower forms. Against 10 measured activation energies of H₂'s reaction with dangling bonds and of the H's loss, with zero-point terms, HSE06 was 0.35 eV off on average (16% of their size). That missed our marks, but beat predicting no change between like cases. The others' mean misses were: HISS 0.36 eV (17%), r²SCAN 0.39 eV (18%). At the Si and Ge of a channel, its barriers counted from H₂ in the gas were on average 0.33 eV too low (21%), and its energies to free an H atom 0.48 eV too high (18%). Some of the measured barriers count from H₂ dissolved in the oxide, which could move that first error by 0.1 eV (6%) either way. Those are all in Si, SiGe, SiC or SiO₂, and no other material's, passivant's or step's energy was checked. On SiO₂ on strained Si₀.₇₅Ge₀.₂₅(001): The disorder of so small a cell leaves a built-in field of about 0.5 V/nm in the film, in HSE06, which shifts its levels with depth. The alloy's order has two planes of pure Si and two of half Ge in turn, which a trend with depth will follow. The three planes beside interface 2 have no Ge."}, {"for": ["50%: a dangling bond on Si, backed by two Si and one Ge, with Si₀.₅Ge₀.₅"], "about": "Plane-wave PAW DFT, with waves that fade out about a cutoff of 510 eV and end at 561, the one k-point (¼, ¼, ¼) and 0.01 eV of Gaussian smearing. A learned potential proposed each route, and r²SCAN and HSE06 each relaxed its ends and its elastic band, unless a member's note says otherwise. The other hybrids are single points on HSE06's path, and the other functionals on r²SCAN's. Each member has its own lowest route, so the partner atoms can differ, as well as what the series changes. A route has a start and an end. Each is this route's own local minimum, with the reactants or the products side by side, and their lowest form can lie well under it. A site alone was relaxed once from the clean stack's structure, with no search for lower forms. Against 10 measured activation energies of H₂'s reaction with dangling bonds and of the H's loss, with zero-point terms, HSE06 was 0.35 eV off on average (16% of their size). That missed our marks, but beat predicting no change between like cases. The others' mean misses were: HISS 0.36 eV (17%), r²SCAN 0.39 eV (18%). At the Si and Ge of a channel, its barriers counted from H₂ in the gas were on average 0.33 eV too low (21%), and its energies to free an H atom 0.48 eV too high (18%). Some of the measured barriers count from H₂ dissolved in the oxide, which could move that first error by 0.1 eV (6%) either way. Those are all in Si, SiGe, SiC or SiO₂, and no other material's, passivant's or step's energy was checked. For SiO₂ on strained Si₀.₅Ge₀.₅(001), the HSE06 barrier for electrons from Si₀.₅Ge₀.₅ into amorphous SiO₂, as a mean over its interfaces, is 0.70 eV (23%) under one laboratory's measurement. On SiO₂ on strained Si₀.₅Ge₀.₅(001): The disorder of so small a cell leaves a built-in field of about 0.5 V/nm in the film, in HSE06, which shifts its levels with depth."}], "members": [{"member": "0%: a dangling bond on Si, backed by three Si, with Si", "note": "In HSE06 and r²SCAN the end's H₂ is stretched, so it is bound to the site and not free. In r²SCAN another route's start, with the reactants placed otherwise, lies 0.22 eV under this one's, so the barrier from there is that much higher.", "HSE06": 0.04, "HISS": 0.06, "r²SCAN": -0.02}, {"member": "25%: a dangling bond on Si, backed by three Si, with Si₀.₇₅Ge₀.₂₅", "note": "In HSE06 and r²SCAN the end's H₂ is stretched, so it is bound to the site and not free. In r²SCAN another route's start, with the reactants placed otherwise, lies 0.22 eV under this one's, so the barrier from there is that much higher.", "HSE06": 0.01, "HISS": 0.04, "r²SCAN": -0.06}, {"member": "50%: a dangling bond on Si, backed by two Si and one Ge, with Si₀.₅Ge₀.₅", "note": "In HSE06 the end's H₂ is stretched, so it is bound to the site and not free. In r²SCAN another route's start, with the reactants placed otherwise, lies 0.24 eV under this one's, so the barrier from there is that much higher.", "HSE06": -0.02, "HISS": 0.01, "r²SCAN": -0.21}], "agreement": {"margin": 0.05, "all methods": {"on_each_member's_sign": {"agree": 0, "disagree": 0, "too_close_to_tell": 3}, "on_each_pair's_order": {"agree": 0, "disagree": 0, "too_close_to_tell": 3}}, "HISS against HSE06": {"on_each_member's_sign": {"agree": 0, "disagree": 0, "too_close_to_tell": 3}, "on_each_pair's_order": {"agree": 0, "disagree": 0, "too_close_to_tell": 3}, "mean_difference": 0.0267, "mean_absolute_difference_as_percent_of_the_mean_size": null, "mean_absolute_difference_in_changes_between_members_as_percent_of_their_mean_size": null}, "r²SCAN against HSE06": {"on_each_member's_sign": {"agree": 0, "disagree": 0, "too_close_to_tell": 3}, "on_each_pair's_order": {"agree": 1, "disagree": 0, "too_close_to_tell": 2}, "mean_difference": -0.107, "mean_absolute_difference_as_percent_of_the_mean_size": null, "mean_absolute_difference_in_changes_between_members_as_percent_of_their_mean_size": null}}}]}